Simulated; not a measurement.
{"formula": "TlGdS2", "space_group": "R-3m", "property": "orbital make-up of the electronic states", "method": {"name": "r²SCAN+rVV10, with Löwdin's projections of the states", "program": "our DFT code", "known_error": "In our tests on 61 crystals, our DFT code and VASP agreed within 0.05 eV on a centre and 1 point on a share nine times in ten, but another choice of orbitals often changes a share by 10 to 60% of itself, and typically moves a centre by 0.1 eV, or by 0.3 for an early metal's d and 0.7 for a metal's p."}, "notes": ["Our DFT code projects the states on free atoms' orbitals, made orthogonal by Löwdin's method, and our own script averages over energy, so counts and shares are approximate.", "A shell's centre is the mean energy of the middle 80% of its filled states, over all its element's atoms, and its marks are the means around their 10% and 90% points. Its count includes its share of the bonds, so a formally empty shell has one too.", "r²SCAN puts Gd's filled 4f states about 3 eV too high, and its empty ones too low.", "Energies are from the valence-band top, and states are counted down to −12 eV, or −17 for Tl 6s, Tl 6p, Gd 5d and S 3p. A shell may have gaps between its marks, so its centre is a mean and needn't be a level. Weight in a distant band can pull a mark far out, and the centre too.", "The shares of the highest filled and the lowest empty state are means over any states that are degenerate with them. Those within 0.3 eV can differ, since a flatter band nearby can outweigh that state.", "The rest of the states lies in shells that aren't named, such as most elements' outer s, or in no orbital, as between the atoms. Most metals' empty p shells aren't projected on, so their neighbours' counts and shares take in part of that weight.", "The d shell of Gd is wide enough to take in part of the neighbours' states, so its weight in the filled states can be too high.", "These states are calculated without spin–orbit coupling, which would split Gd 4f and Tl 6p.", "The remaining notes are on the crystal's structure and ground state.", "The gap in r²SCAN+rVV10 is typically 20 to 30% too narrow, by our tests.", "With spin–orbit coupling a gap in r²SCAN+rVV10 is usually too narrow, so it needn't be nearer the real one than the gap without.", "r²SCAN+rVV10 can choose the wrong magnetic order, or give one to a crystal that really has none."], "caution": "The crystal's structure or ground state is in some doubt; see the notes after the results.", "values": {"filled_shells": {"Tl 6s": {"electrons_per_atom": 1.9, "centre_eV": -4.49, "lower_mark_eV": -6.1, "upper_mark_eV": -1.3}, "Tl 6p": {"electrons_per_atom": 0.9, "centre_eV": null, "lower_mark_eV": null, "upper_mark_eV": -2.1}, "Gd 5d": {"electrons_per_atom": 1.8, "centre_eV": null, "lower_mark_eV": null, "upper_mark_eV": -1.6}, "Gd 4f": {"electrons_per_atom": 7.1, "centre_eV": -4.73, "lower_mark_eV": -4.8, "upper_mark_eV": -4.7}, "S 3p": {"electrons_per_atom": 4.7, "centre_eV": -2.47, "lower_mark_eV": -4.1, "upper_mark_eV": -1.3}}, "shares_within_0.3_eV_of_the_valence_band_top_percent": {"S 3p": 71, "Tl 6s": 19, "Gd 4f": 5, "Gd 5d": 1, "Tl 6p": 1, "the rest": 2}, "shares_within_0.3_eV_of_the_conduction_band_bottom_percent": {"Gd 4f": 40, "Gd 5d": 29, "Tl 6p": 17, "S 3p": 7, "Tl 6s": 1, "the rest": 7}, "shares_of_the_highest_filled_state_percent": {"S 3p": 72, "Tl 6s": 20, "Gd 4f": 6, "the rest": 2}, "shares_of_the_lowest_empty_state_percent": {"Tl 6p": 30, "Gd 5d": 27, "Gd 4f": 19, "S 3p": 9, "Tl 6s": 1, "the rest": 13}}, "structure": {"cell": {"a": 4.039, "c": 22.327}, "sites": [["Tl", "3a", 0, 0, 0], ["Gd", "3b", 0, 0, 0.5], ["S", "6c", 0, 0, 0.2339]], "relaxed_in": "r²SCAN+rVV10", "starting_structure": "a calculated one from the Materials Project"}, "ground_state": {"method": "r²SCAN+rVV10", "program": "our DFT code", "energy_above_hull_meV_per_atom": 0, "magnetic_order": "antiferromagnetic"}, "notes_on_the_results": {"notes": ["Part of Tl 6p lies far down, among the s bands, which pull its lower mark down to −12.3 eV, and can pull its centre too, which comes out at −4.80 eV, so neither is given as a value.", "Part of Gd 5d lies far down, among the s bands, which pull its lower mark down to −12.3 eV, and can pull its centre too, which comes out at −3.89 eV, so neither is given as a value.", "The remaining notes are on the crystal's structure and ground state.", "In rougher runs, whose k-points may differ, another magnetic order has nearly the lowest one's energy, and a gap in r²SCAN+rVV10 that is about 0.4 eV wider."]}, "run_times": {"this_property": ["Our DFT code, r²SCAN+rVV10 single point with density of states (8 atoms, 196 k-points, 1,568-point k-mesh for the density of states, spin-polarised): 40 s on 16 vCPUs (AMD EPYC)."]}}